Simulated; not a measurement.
{"formula": "V3AlC2", "space_group": "P6_3/mmc", "property": "relaxed structure and formation energy", "method": {"name": "r²SCAN", "program": "dft", "known_error": "On alloys and other crystals with few anions or none in our tests, it missed measured formation enthalpies by 0.05 eV per atom and volumes by 1.5% on average. Its competing phases and elements may have used any of our builds. Put on one zero, their energies agreed within 0.13 meV per atom in nine of ten, but about one magnetic run in fifty ended in another state."}, "notes": ["A learned potential took the relaxation's first steps, and DFT finished it. No distortion of lower symmetry was looked for, except any that an order of spins or orbitals brings, so the crystal may be unstable against one.", "The hull is built from a list of measured and predicted phases of these elements, in the same method. Most of those were relaxed by a learned potential and then loosely by DFT, which in a few left the potential's cell as it was.", "In our tests the cohesive energies of 22 transition metals missed by 0.4 eV per atom on average, and a compound carries its elements' errors in proportion.", "The states at the Fermi level are averaged over about 0.1 eV.", "A label such as V1 counts that element's sites, in the structure's order.", "The formation energy is relative to bcc V, fcc Al and graphite.", "Our list of phases has no other structure of this formula, so none was compared."], "values": {"formation_energy_eV_per_atom": -0.611, "energy_above_hull_meV_per_atom": 4, "cohesive_energy_eV_per_atom": 6.08, "band_gap_eV": 0.0, "states_at_fermi_level_per_eV_per_atom": 0.49, "unenhanced_sommerfeld_coefficient_mJ_per_K2_per_mol_of_atoms": 1.16, "density_g_per_cm3": 5.19, "volume_Å3_per_atom": 10.88, "magnetic_order": "none", "dimensions_of_bonding": 3, "is_polar": false, "nearest_neighbours_Å": {"V–C": 1.99, "V–Al": 2.74}, "neighbours": {"V1": "6 C at 2.08 Å and 12 V (6 at 2.85 and 6 at 2.91 Å) [VC₆ octahedron]", "V2": "3 C at 1.99 Å, 3 Al at 2.74 Å and 9 V (3 at 2.85 and 6 at 2.91 Å)", "Al": "6 V at 2.74 Å and 6 Al at 2.91 Å [anticuboctahedron]", "C": "6 V (3 at 1.99 and 3 at 2.08 Å) [CV₆ octahedron]"}, "lowest_mixture_of_other_formulas": [{"formula": "V12Al3C8", "space_group": "P6_3/mcm", "share_of_atoms": 0.936, "formation_energy_eV_per_atom": -0.636, "structure_is_from": "the Materials Project"}, {"formula": "VAl3", "space_group": "I4/mmm", "share_of_atoms": 0.046, "formation_energy_eV_per_atom": -0.336, "structure_is_from": "the Materials Project"}, {"formula": "Al4C3", "space_group": "R-3m", "share_of_atoms": 0.018, "formation_energy_eV_per_atom": -0.22, "structure_is_from": "the Materials Project"}], "energy_above_that_mixture_meV_per_atom": 4}, "structure": {"cell": {"a": 2.905, "c": 17.859}, "sites": [["V", "2a", 0, 0, 0], ["V", "4f", "1/3", "2/3", 0.129], ["Al", "2b", 0, 0, 0.25], ["C", "4f", "1/3", "2/3", 0.5692]], "relaxed_in": "r²SCAN", "before_relaxation": {"source": "a calculated one from the Open Quantum Materials Database", "space_group": "P6_3/mmc", "cell": {"a": 2.915, "c": 17.9}, "sites": [["V", "2a", 0, 0, 0], ["V", "4f", "1/3", "2/3", 0.129], ["Al", "2b", 0, 0, 0.25], ["C", "4f", "1/3", "2/3", 0.5689]]}}, "notes_on_the_results": {"notes": ["Through its 6 C, V1 shares edges with 12 V, and corners with 6 V (V–C–V 176°). Through its 3 C, V2 shares edges with 3 V, and corners with 9 V (V–C–V 94 to 176°). That count leaves out Al.", "The relaxed crystal is itself among the listed phases, one built by analogy with a form of Ta₃AlC₂.", "No lower state came from starting with parallel or opposed spins."]}, "run_times": {"relaxation_and_ground_state": ["The learned potential PET-OMat, first guess at the structure, which DFT may not use (12 atoms): 8 s on 4 vCPUs (AMD EPYC).", "r²SCAN single point, 16 runs: from 6 s (12 atoms, 128 k-points, spin-polarised) to 49 s (24 atoms, 144 k-points, spin-polarised, light settings) on 4 vCPUs, summing to 5.0 min.", "r²SCAN relaxation, 2 runs (12 atoms): 14 s (867 k-points, 4 steps) and 20 s (507 k-points, 7 steps) on 4 vCPUs (Intel Xeon 6975P-C).", "r²SCAN single point with band energies (12 atoms, 588 k-points, bands at 183 k-points): 66 s on 4 vCPUs (AMD EPYC 7R43).", "Together these used 27 vCPU-minutes."]}}